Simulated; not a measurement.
{"material": "amorphous Al₆₀La₃₄Ta₆ oxide", "nominal_atomic_percent": {"Al": 23.44, "La": 13.28, "O": 60.94, "Ta": 2.34}, "how_its_cells_were_made": "The learned potential PET-MAD-S 1.6 cooled 6 melts of about 98 atoms (starting temperature 3400 to 3900 K) at 74 to 85 K/ps, with its pressure corrected to DFT's, to 45% of their starting temperature, and then to 300 K in a few ps. VASP, in r²SCAN+rVV10 without spin, then relaxed each glass's atoms and volume at 0 K. Springs kept the hot anions from pairing. So fast a quench leaves more disorder than a real glass has, and the composition may really crystallise or unmix.", "cells": 6, "density": {"method": "The volume that VASP's r²SCAN+rVV10 gave after the learned potential's quench.", "known_error": "It was 4% from the measured density (root mean square) in 45 oxide glasses and dense films.", "g_per_cm3": 4.8}, "thermal_conductivity": {"method": "Calculated by the harmonic theory of Allen and Feldman, in r²SCAN+rVV10 without spin, by our plane-wave PAW DFT code. That relaxed each cell's atoms again at its volume, to 0.003 eV/Å, and found its force constants by perturbation theory, at 500 eV and Γ. They were interpolated to 4×4×4 wavevectors, with the long-ranged forces of the Born charges. A mode's diffusivity sums its couplings to the others by the heat flux, and we gave that sum's delta function a Gaussian's standard deviation of 1.2 to 1.3 meV, which is four spacings of the lower half of the modes. The modes have Bose–Einstein statistics, and the structure is frozen at every temperature. Anharmonicity, the long free paths of sound waves, any electrons' heat and a film's interfaces are left out.", "known_error": "It usually reads low, and it failed its check on films. For about 55 bulk oxide glasses at room temperature, it gave a median 0.8 of the measured value, and 0.65 to 1.1 for eight in ten. About a quarter of those were measured as diffusivities, which we multiplied by our own heat capacities. For 19 oxide and nitride films the median was 0.8 too, but that range was 0.5 to 1.6, and it predicted the changes between one laboratory's films no better than assuming none. In–Zn and In–Ga–Zn oxides read 0.45 to 0.75, and no oxide of Hf or Zr could be checked. Other temperatures are nearly unchecked, and the cold values can be much lower still, as Si₃N₄'s was at 100 K.", "numerical_tests": "In tests on three to fourteen oxide cells each, other k-points, a higher cutoff or HSE06 moved the value at 300 K by under 2%. Twice the atoms moved Al₂O₃'s by 2%, and SiO₂'s by −1 ± 8%. VASP's force constants, with our own sum, agreed within 3% in two cells.", "cautions": ["Some of these results are doubtful; see the notes after them."], "at_300_k_w_per_m_k": 0.831, "its_standard_error_over_the_cells": 0.01, "by_cell_at_300_k_w_per_m_k": {"1": 0.813, "2": 0.826, "3": 0.812, "4": 0.901, "5": 0.81, "6": 0.822}, "thermal_diffusivity_at_300_k_mm2_per_s": 0.376, "by_temperature_w_per_m_k": {"100 K": 0.39, "150 K": 0.556, "200 K": 0.679, "250 K": 0.767, "300 K": 0.831, "400 K": 0.912, "500 K": 0.959, "600 K": 0.987}, "notes_on_the_results": {"cautions": ["In cell 1, some interpolated modes away from Γ are imaginary, and are left out."]}}, "minimum_thermal_conductivity": {"method": "Cahill and Pohl's formula, for comparison, with the speeds of sound from Voigt's averages of VASP's r²SCAN+rVV10 elastic constants. For those a learned potential proposed how the ions follow a strain.", "known_error": "For about 75 oxides and nitrides, the value at 300 K was a median 1.0 times the measured one, and 0.7 to 1.6 for eight in ten. Such cells' Young's moduli average about a fifth under the measured ones, so the speeds are probably a tenth low.", "longitudinal_and_transverse_speeds_km_per_s": [5.4, 2.83], "at_300_k_w_per_m_k": 0.96, "at_high_temperature_w_per_m_k": 1.1}, "thermodynamics": {"method": "Our harmonic sums over the same r²SCAN+rVV10 modes of our DFT code, at constant volume.", "known_error": "They weren't checked against measurements. They leave out anharmonicity, expansion, the glass transition and the configurational entropy.", "heat_capacity_j_per_g_k": {"100 K": 0.184, "150 K": 0.278, "200 K": 0.354, "250 K": 0.414, "300 K": 0.46, "400 K": 0.522, "500 K": 0.558, "600 K": 0.581}, "vibrational_entropy_at_300_k_j_per_k_and_mole_of_atoms": 18.4, "zero_point_energy_mev_per_atom": 76.2}, "vibrations": {"method": "Our sums over the same harmonic r²SCAN+rVV10 modes and Allen–Feldman diffusivities of our DFT code, with the cells pooled. A participation ratio is 1 where all atoms share a mode's energy equally.", "known_error": "They weren't checked against measurements. In four cells of various glasses, VASP's wavenumbers agreed within about 5 cm⁻¹ (root mean square). So small a cell describes the lowest band poorly, and overstates a localised mode's participation ratio.", "columns": ["per cent of the modes", "their mean diffusivity in mm²/s", "per cent of the conductivity at 300 K", "their mean participation ratio at Γ", "per cent of the infrared intensity at Γ, by the Born charges of every cell"], "by_wavenumber_per_cm": {"0 to 50": [1.7, 0.845, 5.4, 0.11, 0.3], "50 to 100": [7.2, 0.49, 13.0, 0.17, 1.2], "100 to 150": [8.2, 0.412, 12.2, 0.27, 2.8], "150 to 200": [8.0, 0.382, 10.7, 0.41, 4.4], "200 to 250": [7.6, 0.38, 9.8, 0.45, 4.6], "250 to 300": [7.5, 0.394, 9.5, 0.44, 5.5], "300 to 350": [7.5, 0.401, 9.2, 0.43, 6.5], "350 to 400": [6.9, 0.398, 7.9, 0.41, 6.8], "400 to 450": [6.0, 0.386, 6.2, 0.41, 6.7], "450 to 500": [5.0, 0.34, 4.2, 0.37, 5.1], "500 to 550": [4.3, 0.26, 2.5, 0.32, 4.9], "550 to 600": [4.1, 0.224, 1.9, 0.27, 5.1], "600 to 650": [4.4, 0.232, 1.9, 0.27, 8.8], "650 to 700": [4.3, 0.208, 1.5, 0.25, 8.7], "700 to 750": [4.5, 0.228, 1.5, 0.22, 9.7], "750 to 800": [3.9, 0.216, 1.1, 0.2, 6.8], "800 to 850": [3.8, 0.191, 0.9, 0.17, 5.2], "850 to 900": [2.9, 0.161, 0.5, 0.12, 3.5], "900 to 950": [1.7, 0.151, 0.2, 0.07, 2.8], "950 to 1000": [0.2, 0.074, 0.0, 0.02, 0.4]}}, "dielectric_response": {"method": "Perturbation theory in r²SCAN+rVV10 by our DFT code, on a shifted 2×2×2 mesh, with the ions' part from the harmonic modes at Γ. One soft mode can dominate that part in a cell, so these are medians over every cell.", "known_error": "These weren't themselves checked against measurements. In 356 oxide cells both constants were a median 2% above those of a method in VASP, whose static constant erred by about 25% against measured oxides. That one was 1.6 to 1.8 times too high for five of nine films with much La or Zr, and only 0.4 to 0.6 of the four highest measured constants, those of Nb₂O₅, SrTa₂O₆, LaLuO₃ and a bismuth borate.", "electronic_dielectric_constant": 3.41, "static_dielectric_constant": 14.7, "mean_born_charges_e": {"Al": 2.72, "La": 4.01, "O": -2.12, "Ta": 5.18}}, "run_times": ["r²SCAN+rVV10 relaxation, perturbation theory with a field and Allen–Feldman sums in our DFT code, 6 runs (97 to 103 atoms): 386 to 529 s each on 16 vCPUs (AMD EPYC)."]}